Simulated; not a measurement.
{"material": "amorphous Al₇₉Y₂₁ oxide", "nominal_atomic_percent": {"Al": 31.6, "O": 60.0, "Y": 8.4}, "how_its_cells_were_made": "The learned potential PET-MAD-S 1.6 cooled 6 melts of about 100 atoms (starting temperature 3400 to 4100 K) at 74 to 90 K/ps, with its pressure corrected to DFT's, to 45% of their starting temperature, and then to 300 K in a few ps. VASP, in r²SCAN+rVV10 without spin, then relaxed each glass's atoms and volume at 0 K. Springs kept the hot anions from pairing. So fast a quench leaves more disorder than a real glass has, and the composition may really crystallise or unmix.", "cell": "Number 6 of 6. One cell's values scatter about the glass's.", "atoms_in_the_cell": {"Al": 32, "O": 60, "Y": 8}, "structure": {"method": "A learned potential's quench, last relaxed in r²SCAN+rVV10 by our DFT code.", "cubic_cell_side_angstrom": 10.467, "positions_angstrom": {"Al": [[4.18, 8.2, 7.14], [9.9, 3.44, 10.2], [1.12, 4.27, 2.05], [3.65, 7.82, 4.05], [7.1, 4.75, 8.84], [9.36, 0.5, 1.54], [9.89, 9.71, 9.51], [1.2, 5.67, 9.22], [10.17, 7.84, 7.67], [9.92, 4.05, 4.16], [8.63, 0.11, 6.99], [3.06, 6.53, 1.19], [4.23, 1.72, 4.51], [8.07, 1.81, 9.34], [6.22, 6.63, 0.71], [6.34, 10.39, 2.83], [9.13, 1.06, 3.97], [4.49, 4.03, 1.93], [4.73, 9.45, 10.36], [0.42, 3.17, 7.22], [7.59, 7.5, 3.34], [3.95, 4.27, 9.54], [6.29, 8.45, 5.52], [5.18, 1.69, 0.49], [7.9, 3.25, 6.25], [8.21, 6.12, 6.01], [3.06, 4.69, 4.24], [2.15, 8.81, 9.01], [6.76, 2.8, 3.53], [1.64, 1.58, 3.04], [1.79, 6.09, 6.47], [3.09, 2.69, 6.87]], "O": [[6.36, 1.76, 9.67], [8.02, 0.43, 2.69], [1.57, 5.39, 4.85], [8.34, 0.05, 8.92], [5.1, 9.2, 8.49], [3.2, 8.47, 10.39], [2.75, 4.98, 2.31], [6.06, 3.09, 1.94], [1.15, 7.36, 8.72], [9.67, 3.31, 5.95], [8.24, 3.6, 9.44], [10.18, 5.12, 2.59], [9.51, 0.38, 5.47], [1.54, 1.93, 6.63], [5.39, 0.13, 1.37], [0.68, 7.49, 6.19], [9.3, 5.55, 4.86], [7.23, 6.19, 9.78], [1.25, 7.11, 1.46], [9.13, 1.78, 0.38], [1.05, 4.87, 7.6], [9.86, 9.49, 0.85], [2.67, 0.91, 4.3], [9.21, 8.01, 3.07], [9.31, 8.03, 9.37], [6.03, 8.29, 0.22], [1.03, 3.17, 3.51], [1.18, 10.11, 9.68], [0.93, 3.19, 0.73], [4.11, 0.65, 9.8], [6.57, 3.6, 5.1], [6.5, 8.89, 3.7], [7.03, 6.86, 4.92], [4.02, 3.1, 0.47], [3.99, 3.25, 3.54], [8.62, 7.34, 7.1], [5.83, 7.35, 7.01], [4.81, 5.62, 1.04], [3.69, 7.86, 2.29], [2.73, 9.29, 7.43], [8.59, 2.75, 3.72], [0.06, 2.52, 8.79], [2.34, 0.92, 1.6], [0.06, 0.73, 2.92], [3.1, 3.08, 8.55], [7.75, 1.81, 7.29], [7.54, 4.84, 7.08], [5.83, 1.23, 3.92], [7.08, 9.71, 6.59], [3.36, 6.62, 7.07], [4.37, 1.62, 6.29], [10.25, 5.23, 10.12], [4.14, 6.13, 4.39], [1.98, 8.62, 4.07], [3.44, 4.07, 5.92], [10.19, 9.65, 7.55], [2.74, 5.51, 10.05], [4.49, 8.72, 5.38], [5.37, 4.56, 8.56], [7.4, 6.51, 1.96]], "Y": [[1.39, 10.1, 5.86], [5.57, 0.76, 7.86], [1.88, 9.22, 1.75], [2.07, 1.68, 10.0], [9.48, 6.96, 0.91], [0.37, 6.99, 3.94], [5.2, 5.35, 6.26], [7.14, 8.16, 8.65]]}}, "density": {"method": "The volume that VASP's r²SCAN+rVV10 gave after the learned potential's quench.", "known_error": "It was 4% from the measured density (root mean square) in 45 oxide glasses and dense films.", "g_per_cm3": 3.67}, "thermal_conductivity": {"method": "Calculated by the harmonic theory of Allen and Feldman, in r²SCAN+rVV10 without spin, by our plane-wave PAW DFT code. That relaxed the cell's atoms again at its volume, to 0.003 eV/Å, and found its force constants by perturbation theory, at 500 eV and Γ. They were interpolated to 4×4×4 wavevectors, with the long-ranged forces of the Born charges. A mode's diffusivity sums its couplings to the others by the heat flux, and we gave that sum's delta function a Gaussian's standard deviation of 1.4 meV, which is four spacings of the lower half of the modes. The modes have Bose–Einstein statistics, and the structure is frozen at every temperature. Anharmonicity, the long free paths of sound waves, any electrons' heat and a film's interfaces are left out.", "known_error": "It usually reads low, and it failed its check on films. For about 55 bulk oxide glasses at room temperature, it gave a median 0.8 of the measured value, and 0.65 to 1.1 for eight in ten. About a quarter of those were measured as diffusivities, which we multiplied by our own heat capacities. For 19 oxide and nitride films the median was 0.8 too, but that range was 0.5 to 1.6, and it predicted the changes between one laboratory's films no better than assuming none. In–Zn and In–Ga–Zn oxides read 0.45 to 0.75, and no oxide of Hf or Zr could be checked. Other temperatures are nearly unchecked, and the cold values can be much lower still, as Si₃N₄'s was at 100 K.", "at_300_k_w_per_m_k": 1.25, "along_x_y_and_z_at_300_k_w_per_m_k": [1.27, 1.12, 1.36], "by_temperature_w_per_m_k": {"100 K": 0.506, "150 K": 0.776, "200 K": 0.983, "250 K": 1.14, "300 K": 1.25, "400 K": 1.39, "500 K": 1.48, "600 K": 1.53}}, "dielectric_response": {"method": "Perturbation theory in r²SCAN+rVV10 by our DFT code, on a shifted 2×2×2 mesh, with the ions' part from the harmonic modes at Γ. One soft mode can dominate that part in a cell.", "known_error": "These weren't themselves checked against measurements. In 356 oxide cells both constants were a median 2% above those of a method in VASP, whose static constant erred by about 25% against measured oxides. That one was 1.6 to 1.8 times too high for five of nine films with much La or Zr, and only 0.4 to 0.6 of the four highest measured constants, those of Nb₂O₅, SrTa₂O₆, LaLuO₃ and a bismuth borate.", "electronic_dielectric_constant": 3.06, "static_dielectric_constant": 10.4, "mean_born_charges_e": {"Al": 2.74, "O": -1.94, "Y": 3.6}}, "run_times": ["r²SCAN+rVV10 relaxation, perturbation theory with a field and Allen–Feldman sums in our DFT code (100 atoms): 397 s on 16 vCPUs (AMD EPYC)."]}